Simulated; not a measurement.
{"series": "Interstitial Li at the dislocations of BP", "what_changes": "the dislocation", "about": "These values are gathered from the members' own records, and the series may have further members that aren't given here. A pair of members is compared in the methods that have both. The methods disagree on it if two put it in opposite orders, each by more than any stated margin, and it's otherwise too close to tell if one is within that margin. Signs are counted likewise. A percentage is null where the mean size is within the margin. Agreement between methods doesn't show that they're right.", "quantities": [{"quantity": "the binding energy at the best place found, with the Fermi level at mid-gap unless a note says otherwise, in eV (positive for attraction)", "methods_and_checks": ["Plane-wave PAW DFT, on periodic arrays of dislocations 1 to 4 nm apart. r²SCAN relaxed the structures, and the other methods are single points. This kind of calculation missed its small check against measurements. In Si, r²SCAN binds neutral O 44% and neutral B 90% more strongly than measured, and neutral Au 53% more weakly, though measurements average over sites. A weaker check of sites, mostly against images of nitride alloys, passed with 9 of 10: in eight cases in GaN, AlN and diamond (four from one experiment) r²SCAN puts the solute on the observed side of the core, as its size alone would, and in GaN it picks the dislocation that gathers more Al, but not the one that gathers more Mg. Binding energies in other hosts, and the charge levels, are unchecked."], "members": [{"member": "30° Shockley partial (B core)", "note": "Its charge is +1 at the core and +1 in the perfect crystal. Its record lists doubts.", "r²SCAN": 1.31, "HSE06": 1.31, "dielectric-dependent r²SCAN hybrid": 1.33}, {"member": "30° Shockley partial (P core)", "note": "Its charge is −1 at the core and +1 in the perfect crystal. Its record lists doubts."}]}]}